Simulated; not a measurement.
{"material": "amorphous Al₈₆Nb₉W₅ oxide", "family": "optical oxide films and glasses", "design": {"base": "Al", "second": "W", "second_percent": 5, "third": "Nb", "third_percent": 9, "fourth": null, "fourth_percent": 0}, "nominal_atomic_percent": {"Al": 32.27, "Nb": 3.38, "O": 62.48, "W": 1.88}, "method": "One cell of this glass, which learned potentials quenched from the melt and DFT then relaxed. One cell's values scatter about the glass's. Springs kept the hot anions from pairing. So fast a quench leaves more disorder than a real glass has, and the composition may really crystallise or unmix. VASP then calculated the cells in r²SCAN+rVV10 at one k-point, without spin. A cell counts as relaxed if no force is over 0.15 eV/Å. A learned potential proposes how the ions follow a strain or a field, and directions in which it slides are pinned. That can leave one cell's modulus a fifth too high. The moduli are Voigt's averages, an upper bound. Neighbours are counted within 1.32 times the cation's usual distance to its three nearest anions, and their means are over the cations. The mean bond length averages each kind of bond's median. The formation energy is from the elements' crystals and molecules, whose runs had their own cutoff and k-meshes, with no correction. The electrons' responses are plain r²SCAN's. The spectrum is of independent electrons on a finer mesh, with the empty bands raised by HSE06's shift. Tauc's line is fitted where α is 30,000 to 200,000 per cm, and no gap is given where it ends well below the cells' lowest transitions. The index is at 633 nm, from ε∞ in a finite field, with that spectrum's dispersion.", "check_against_measurements": {"summary": "Against measurements on dense films and bulk glasses of oxides and oxynitrides, this method's mean error, and its root-mean-square error in a change, were: density 1% low and 5% (45 cases); Young's modulus 18% low and 21% (29 cases); index 1% high and 3% (34 cases); dielectric constant κ 3% low and 37% (76 cases); Tauc gap 13% low and 23% (31 cases, and 1 with no value). Over amorphous materials of all sorts, they were 1% high and 2% for 50 bond lengths, and 1% high and 13% for 53 coordination numbers. No formation energy or thermal conductivity was compared.", "properties": {"density": {"bar": "met", "least_change_taken_as_resolved": "12%"}, "Young's modulus": {"bar": "missed, with an error in a change of 21% (23% among films), against a bar of 11% and 64% for predicting no change", "least_change_taken_as_resolved": "26%"}, "refractive index": {"bar": "missed, with an error in a change of 4.1% among films, against a bar of 3.5% and 19% for predicting no change", "least_change_taken_as_resolved": "7%"}, "dielectric constant κ": {"bar": "missed, with an error in a change of 37% (45% among films), against a bar of 15% and 90% for predicting no change", "least_change_taken_as_resolved": "57%"}, "Tauc gap": {"bar": "missed, with an error in a change of 23%, against a bar of 9% and 39% for predicting no change", "least_change_taken_as_resolved": "26%"}, "mean bond length": {"bar": "missed, with an error in a change of 2.7% among films, against a bar of 2% and 22% for predicting no change", "least_change_taken_as_resolved": "4%"}, "mean coordination number": {"bar": "missed, with an error in a change of 13% (15% among films), against a bar of 10% and 69% for predicting no change", "least_change_taken_as_resolved": "17%"}}}, "atoms_in_the_cell": {"Al": 32, "Nb": 4, "O": 64, "W": 2}, "density_g_per_cm3": 3.756, "youngs_modulus_gpa": 135.81, "mean_coordination": 4.737, "mean_bond_length_angstrom": 1.833, "formation_energy_ev_per_atom": -3.099, "bulk_modulus_gpa": 102.55, "shear_modulus_gpa": 53.081, "failures": [], "structure_from_the_learned_potential": {"cubic_cell_side_angstrom": 10.539, "positions_angstrom": {"Al": [[3.555, 5.696, 8.94], [4.168, 1.797, 2.005], [7.913, 4.057, 0.832], [0.638, 2.447, 5.203], [7.738, 8.34, 3.306], [5.521, 9.297, 1.876], [3.377, 0.889, 4.441], [0.789, 7.365, 2.733], [8.794, 0.598, 2.925], [6.219, 2.437, 4.512], [10.155, 3.297, 2.19], [0.654, 10.045, 4.74], [0.467, 4.423, 10.286], [9.06, 1.661, 10.496], [7.311, 4.98, 3.372], [8.045, 8.683, 6.383], [2.003, 4.511, 2.995], [10.516, 7.486, 10.092], [2.618, 9.701, 2.551], [7.6, 0.494, 8.363], [4.69, 5.352, 5.109], [6.171, 1.34, 0.062], [9.382, 3.279, 7.798], [2.051, 3.273, 7.961], [1.878, 5.093, 6.14], [8.512, 6.235, 8.924], [6.244, 4.988, 7.84], [7.581, 8.945, 10.168], [6.583, 6.422, 1.127], [4.89, 8.643, 4.849], [3.847, 6.976, 2.6], [8.403, 1.211, 5.592]], "Nb": [[4.91, 1.996, 7.379], [5.446, 7.888, 7.759], [9.462, 6.284, 5.505], [4.396, 4.39, 0.688]], "O": [[0.958, 9.33, 6.337], [0.491, 3.4, 8.723], [10.274, 5.84, 9.499], [8.618, 4.142, 2.516], [2.498, 10.208, 8.5], [10.426, 0.502, 9.887], [1.142, 8.078, 8.862], [8.087, 5.263, 4.98], [9.553, 3.464, 0.214], [2.249, 6.326, 2.669], [5.107, 4.852, 9.338], [8.879, 7.968, 9.64], [8.327, 9.605, 2.27], [0.089, 5.142, 6.385], [7.705, 1.668, 3.88], [8.659, 8.203, 4.807], [4.808, 1.81, 3.693], [6.279, 8.515, 6.077], [7.446, 2.388, 0.522], [1.172, 9.008, 3.394], [3.896, 8.599, 1.969], [9.644, 0.302, 4.505], [6.596, 9.196, 8.598], [5.315, 0.371, 1.286], [0.67, 3.401, 3.717], [4.61, 6.938, 4.202], [4.084, 1.077, 6.065], [9.624, 2.437, 6.162], [4.739, 6.27, 1.271], [6.734, 1.777, 6.117], [3.435, 2.366, 8.42], [5.972, 1.197, 8.793], [6.312, 4.561, 1.629], [1.601, 0.978, 4.895], [6.441, 8.228, 0.75], [8.847, 7.27, 7.139], [0.903, 4.33, 1.494], [8.102, 4.611, 7.983], [3.585, 9.678, 4.229], [5.215, 6.094, 6.686], [8.307, 10.361, 6.849], [4.845, 2.551, 0.472], [1.749, 3.212, 6.266], [1.903, 9.663, 0.839], [7.786, 0.144, 10.195], [2.661, 4.921, 7.72], [6.102, 9.049, 3.528], [7.334, 6.684, 2.745], [7.777, 5.674, 0.019], [2.742, 4.963, 10.337], [10.511, 6.5, 3.993], [2.004, 6.963, 6.456], [3.798, 7.43, 8.728], [5.355, 3.722, 6.911], [5.911, 4.24, 4.295], [2.974, 4.877, 4.731], [6.715, 6.664, 8.486], [2.26, 1.746, 0.067], [3.926, 8.741, 6.641], [2.807, 0.902, 2.62], [8.64, 1.916, 8.646], [9.727, 1.564, 1.806], [0.132, 7.561, 1.211], [3.446, 3.692, 2.207]], "W": [[1.646, 0.243, 10.036], [2.142, 8.474, 7.389]]}}, "structure_relaxed_by_dft": {"cubic_cell_side_angstrom": 10.511, "positions_angstrom": {"Al": [[3.5, 5.658, 8.909], [3.985, 1.721, 1.807], [7.925, 4.07, 0.833], [0.621, 2.392, 5.171], [7.713, 8.321, 3.277], [5.485, 9.287, 1.858], [3.351, 0.868, 4.371], [0.736, 7.277, 2.817], [8.786, 0.602, 2.863], [6.134, 2.374, 4.383], [10.139, 3.321, 2.178], [0.622, 9.994, 4.76], [0.571, 4.488, 10.277], [9.157, 1.753, 10.428], [7.256, 4.962, 3.366], [8.015, 8.695, 6.347], [1.998, 4.499, 3.017], [10.447, 7.5, 10.152], [2.558, 9.603, 2.577], [7.729, 0.681, 8.313], [4.646, 5.319, 5.103], [6.208, 1.366, 0.034], [9.495, 3.444, 7.668], [2.094, 3.234, 7.942], [1.782, 5.035, 6.139], [8.481, 6.255, 8.92], [6.236, 5.006, 7.82], [7.522, 8.973, 10.121], [6.565, 6.426, 1.118], [4.859, 8.598, 4.839], [3.83, 6.959, 2.587], [8.35, 1.235, 5.511]], "Nb": [[4.92, 1.976, 7.328], [5.38, 7.878, 7.748], [9.391, 6.221, 5.593], [4.404, 4.378, 0.697]], "O": [[0.947, 9.331, 6.376], [0.576, 3.439, 8.746], [10.266, 5.876, 9.482], [8.596, 4.147, 2.536], [2.668, 10.077, 8.517], [0.128, 0.728, 9.834], [1.066, 8.172, 8.927], [7.992, 5.288, 4.991], [9.591, 3.532, 0.251], [2.236, 6.319, 2.685], [5.067, 4.873, 9.328], [8.827, 7.975, 9.643], [8.296, 9.584, 2.228], [10.459, 4.966, 6.538], [7.659, 1.65, 3.788], [8.624, 8.156, 4.785], [4.745, 1.762, 3.52], [6.238, 8.545, 6.089], [7.5, 2.396, 0.493], [1.123, 8.923, 3.439], [3.868, 8.576, 1.945], [9.593, 0.291, 4.47], [6.415, 9.16, 8.659], [5.279, 0.342, 1.151], [0.674, 3.376, 3.714], [4.598, 6.894, 4.182], [4.081, 1.13, 5.967], [9.572, 2.439, 6.081], [4.72, 6.26, 1.257], [6.677, 1.765, 6.017], [3.427, 2.268, 8.407], [6.065, 1.257, 8.733], [6.297, 4.557, 1.627], [1.585, 0.939, 4.894], [6.421, 8.22, 0.758], [8.817, 7.302, 7.143], [0.917, 4.373, 1.536], [8.087, 4.668, 7.932], [3.555, 9.618, 4.214], [5.207, 6.079, 6.654], [8.276, 10.373, 6.831], [4.936, 2.6, 0.452], [1.694, 3.167, 6.265], [1.808, 9.509, 0.846], [7.905, 0.177, 10.073], [2.728, 4.858, 7.629], [6.072, 9.025, 3.511], [7.296, 6.667, 2.743], [7.753, 5.669, 0.018], [2.66, 4.904, 10.27], [0.042, 6.399, 4.156], [1.795, 6.876, 6.528], [3.684, 7.39, 8.686], [5.343, 3.711, 6.942], [5.844, 4.195, 4.269], [2.918, 4.854, 4.733], [6.674, 6.672, 8.473], [2.701, 1.492, 0.252], [3.839, 8.614, 6.562], [2.706, 0.824, 2.625], [8.765, 2.062, 8.59], [9.751, 1.577, 1.781], [0.009, 7.439, 1.318], [3.398, 3.667, 2.156]], "W": [[1.811, 0.175, 10.037], [2.094, 8.405, 7.417]]}}, "run_times": ["melt and quench on the learned potential PET-MAD-S 1.6 (with VASP's single points, to correct its pressure), 6 runs (101 to 102 atoms): 5,245 to 10,788 s each on 4 vCPUs (AMD EPYC).", "r²SCAN+rVV10 relaxation in VASP, 6 runs (101 to 102 atoms): 240 to 647 s each on 16 vCPUs (AMD EPYC).", "r²SCAN response to a field in VASP, 4 runs (101 to 102 atoms): 1,058 to 2,208 s each on 16 vCPUs (AMD EPYC).", "r²SCAN+rVV10 force constants in VASP, 4 runs (101 to 102 atoms): 423 to 700 s each on 16 vCPUs (AMD EPYC, Intel Xeon).", "r²SCAN+rVV10 elastic constants in VASP, 6 runs (101 to 102 atoms): 622 to 1,693 s each on 16 vCPUs (AMD EPYC, Intel Xeon).", "HSE06 levels in VASP, 4 runs (101 to 102 atoms): 159 to 303 s each on 16 vCPUs (AMD EPYC, Intel Xeon).", "r²SCAN optical spectrum in VASP, 4 runs (101 to 102 atoms): 570 to 771 s each on 16 vCPUs (AMD EPYC)."]}